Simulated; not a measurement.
{"formula": "LaIr2", "space_group": "Fd-3m", "property": "relaxed structure and ground state", "method": {"name": "r²SCAN", "program": "VASP 6.6.1", "in_general": "The crystal is relaxed with density functional theory in VASP, a plane-wave PAW code, using r²SCAN, a meta-GGA functional, with spin. DFT starts from a learned potential's guess (PET-MAD or PET-OMat) where that lies near the starting structure, and from the starting structure too where the guess goes far. A few collinear magnetic orders are tried wherever a moment survives, and the relaxation keeps the starting symmetry unless such an order lowers it. All this is at 0 K, for perfectly ordered crystals, without zero-point energy, spin–orbit coupling, a Hubbard U or long-range dispersion forces. VASP gives the energies, forces and stresses, and our own optimiser moves the atoms and the cell, with the stress corrected for the finite cutoff."}, "values": {"volume_Å3_per_atom": 19.01, "density_g_per_cm3": 15.24, "formation_energy_eV_per_atom": -0.786, "cohesive_energy_eV_per_atom": 6.83, "band_gap_eV": 0.0, "magnetic_order": "none"}, "structure": {"origin_choice": 2, "cell": {"a": 7.699}, "sites": [["La", "8a", 0.125, 0.125, 0.125], ["Ir", "16d", 0.5, 0.5, 0.5]], "relaxed_in": "r²SCAN", "starting_structure": "a measured one from the Crystallography Open Database", "before_relaxation": {"space_group": "Fd-3m", "origin_choice": 2, "cell": {"a": 7.686}, "sites": [["La", "8a", 0.125, 0.125, 0.125], ["Ir", "16d", 0.5, 0.5, 0.5]]}}, "measured": ["Measured at an unlisted temperature: a = 7.686 Å (Compton and Matthias, Acta Crystallographica 12, 651, 1959; COD 2310884). The relaxed volume is 0.5% larger."], "notes_on_the_results": {"notes": ["Relaxed LaIr₂: space group Fd-3m, 6 atoms in the primitive cell, 19.01 Å³ per atom, 15.24 g/cm³", "Neighbours: La has 12 Ir at 3.19 Å and 4 La at 3.33 Å. Ir has 6 Ir at 2.72 Å and 6 La at 3.19 Å [icosahedron].", "Formation energy: −0.786 eV per atom, from double hcp La (space group P6_3/mmc) and fcc Ir (space group Fm-3m).", "Cohesive energy: 6.83 eV per atom, from free atoms. The elements' own are La 3.93, Ir 7.09. These all leave out spin–orbit coupling, which usually lowers a free atom's energy more than a bound one's, and so would probably lower the crystal's cohesive energy by up to about 0.52 eV per atom.", "Magnetism: no moments. No lower state came from starting with parallel spins.", "Band gap (r²SCAN): none, so it is a metal. The density of states at the Fermi level, averaged over about 0.1 eV, is 0.32 per eV per atom."]}, "run_times": {"this_calculation": ["VASP, r²SCAN single point, 4 runs (6 atoms): from 51 s (6×6×6 k-mesh, light settings) to 1.9 min (432 k-points) on 4 vCPUs (AMD EPYC), summing to 6.1 min.", "The learned potential PET-OMat, finite-difference Hessian to precondition DFT's relaxation (6 atoms): 11 s on 4 vCPUs (AMD EPYC).", "VASP, r²SCAN relaxation (6 atoms, 6×6×6 k-mesh, 2 steps): 3.0 min on 4 vCPUs (AMD EPYC).", "VASP, r²SCAN single point with band energies (6 atoms, 7×7×7 k-mesh, bands at 45 k-points): 2.5 min on 4 vCPUs (AMD EPYC).", "Together these used 47 vCPU-minutes."]}}